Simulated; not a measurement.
{"formula": "NaCaUBr6", "space_group": "P-31c", "property": "effective masses", "method": {"name": "r²SCAN+U without spin–orbit coupling or phonons, as the bare bands' conductivity masses, averaged over each edge's carriers at 300 K", "program": "The DFT code and BoltzTraP2 26.3.1"}, "notes": ["A carrier's mass is the harmonic mean over directions.", "The distance to the next band is the least at one k-point, among the states within 0.1 eV of the edge.", "A density-of-states mass is that of one band with both spins which would hold as many carriers.", "The moments are held in their order, which a real crystal may have lost at 300 K. Another order, even of nearly the same energy, can halve or double a heavy mass.", "Values are capped at 50 mₑ. A heavier mass is only rough, and the interpolation's noise can make it far too light.", "These masses can depend strongly on the U, and with the same U two codes differed by a quarter in one of our tests. Real carriers in such a crystal may hop as small polarons, which are left out.", "In reality an actinide's 5f bands are much changed by spin–orbit coupling and by correlation, which are left out, so the figures for any edge that is made of them are only a rough guide.", "Coordinates of k are in the reciprocal axes of the conventional cell.", "The remaining notes are on the crystal's structure and ground state.", "The ground state's moments on uranium are the spins alone, without the orbital moments that spin–orbit coupling brings. The real moments on uranium, and their order, may be quite different, or they may vanish.", "In our tests on UO₂, CeO₂ and CeF₃, the gap in r²SCAN+U was about 1 to 3 eV too narrow (against the measured gaps in Chen and Kaltsoyannis, J. Phys. Chem. C 126, 11426, 2022; Lukens et al., Chemical Science, 2023; and Itoh et al., Journal of Luminescence, 2009).", "With spin–orbit coupling a gap in r²SCAN+U is usually too narrow, so it needn't be nearer the real one than the gap without.", "r²SCAN+U can choose the wrong magnetic order, or give one to a crystal that really has none."], "caution": "Some of these results are doubtful; see the notes after them.", "structure": {"cell": {"a": 7.392, "c": 13.092}, "sites": [["Na", "2b", 0, 0, 0], ["Ca", "2c", "1/3", "2/3", 0.25], ["U", "2d", "2/3", "1/3", 0.25], ["Br", "12i", 0.0032, 0.3473, 0.1261]], "relaxed_in": "r²SCAN+U (U = 1 eV on uranium)", "starting_structure": "a calculated one from the Alexandria database"}, "values": {"electron_mass_mₑ": 2.8, "electron_masses_by_direction_mₑ": {"in the ab plane": 2.1, "along c": 7.1}, "electron_density_of_states_mass_mₑ": 3.3, "effective_density_of_conduction_states_at_300_K_per_cm3": 1.5e+20, "conduction_bottom_at": "M", "distance_to_the_next_conduction_band_of_its_spin_eV": 0.0, "distance_to_the_conduction_bottom_of_the_other_spin_eV": 0.43, "hole_mass_mₑ": "over 50", "hole_masses_by_direction_mₑ": {"in the ab plane": "over 50", "along c": "over 50"}, "hole_density_of_states_mass_mₑ": 34, "effective_density_of_valence_states_at_300_K_per_cm3": 5.1e+21, "valence_top_at": "near k = (0.63, −0.31, 0.06)", "distance_to_the_next_valence_band_of_its_spin_eV": 0.0, "distance_to_the_valence_top_of_the_other_spin_eV": 2.27}, "ground_state": {"method": "r²SCAN+U", "program": "dft", "energy_above_hull_meV_per_atom": 22, "magnetic_order": "ferromagnetic", "kind_of_order_is_decided_in_this_method": false}, "notes_on_the_results": {"notes": ["The valence band comes within 0.02 eV of its top at M too.", "Holes, whose edge lies at a point near k = (0.63, −0.31, 0.06): 160 mₑ in the ab plane and 310 along c, with a harmonic mean of 190. Their band comes within 0.02 eV of that edge at M, where the gap counts as direct. Their density-of-states mass, that of one band with both spins which would hold as many carriers as all their valleys do, is 34.4 mₑ. Two bands of one spin meet at the edge, to within 5 meV. The other spin's edge lies about 2.27 eV lower.", "The interpolation failed our checks on a uniform k-mesh of 144 points, so these masses are from one of 320, with any finer points near the band edges.", "The remaining notes are on the crystal's structure and ground state.", "The magnetic order is undecided, since the lowest states are too close to rank with confidence. The spins lie 7.4 Å or more apart and hardly couple, so they would be paramagnetic at all but the lowest temperatures."], "on_the_method": {"known_error": "We have no test on magnets or on bands as narrow as its holes', whose masses depend strongly on the functional and the U, and whose real carriers often hop as small polarons."}}, "run_times": {"this_property": ["r²SCAN+U single point with band energies, 12 runs (18 atoms, 75 k-points, spin-polarised): from 12 s (bands at 1 k-point) to 5.1 min (bands at 320 k-points) on 16 vCPUs, summing to 26 min.", "BoltzTraP2, band interpolation and Boltzmann transport, 2 runs (18 atoms, 19 bands): 6 s (79 irreducible k-points) and 11 s (370 irreducible k-points) on 4 vCPUs (AMD EPYC).", "Together these used 6.8 vCPU-hours."]}}